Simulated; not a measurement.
{"formula": "Pt4ZnAl3", "space_group": "I4/mmm", "property": "orbital make-up of the electronic states", "method": {"name": "r²SCAN, with Löwdin's projections of the states", "program": "our DFT code", "known_error": "In our tests on 61 crystals, our DFT code and VASP agreed within 0.05 eV on a centre and 1 point on a share nine times in ten, but another choice of orbitals often changes a share by 10 to 60% of itself, and typically moves a centre by 0.1 eV, or by 0.3 for an early metal's d and 0.7 for a metal's p."}, "notes": ["Our DFT code projects the states on free atoms' orbitals, made orthogonal by Löwdin's method, and our own script averages over energy, so counts and shares are approximate.", "A shell's centre is the mean energy of the middle 80% of its filled states, over all its element's atoms, and its marks are the means around their 10% and 90% points. Its count includes its share of the bonds, so a formally empty shell has one too.", "In our tests against measurement (in arXiv:1505.05245 and arXiv:2007.11150), r²SCAN put the d states of Zn and Cd 1.6 to 3.2 eV too high.", "Energies are from the Fermi level, and states are counted down to −12 eV, or −17 for Zn 3d and Al 3p. A shell may have gaps between its marks, so its centre is a mean and needn't be a level. Weight in a distant band can pull a mark far out, and the centre too.", "Densities of states are of both spins, and are converged to about 5%, except beside narrow peaks and in dips. Those at the Fermi level are averaged over about 0.1 eV, so beside a steep edge they take in its tail.", "The rest of the states lies in shells that aren't named, such as most elements' outer s, or in no orbital, as between the atoms. Most metals' empty p shells aren't projected on, so their neighbours' counts and shares take in part of that weight.", "These states are calculated without spin–orbit coupling, which would split Pt 5d."], "structure": {"cell": {"a": 4.004, "c": 14.262}, "sites": [["Pt", "8g", 0, 0.5, 0.1282], ["Zn", "2a", 0, 0, 0], ["Al", "2b", 0, 0, 0.5], ["Al", "4e", 0, 0, 0.2484]], "relaxed_in": "r²SCAN", "starting_structure": "a calculated one from the Alexandria database"}, "values": {"filled_shells": {"Pt 5d": {"electrons_per_atom": 9.1, "centre_eV": -4.58, "lower_mark_eV": -7.0, "upper_mark_eV": -2.6}, "Zn 3d": {"electrons_per_atom": 10.0, "centre_eV": -8.15, "lower_mark_eV": -8.5, "upper_mark_eV": -6.9}, "Al 3p": {"electrons_per_atom": 2.3, "centre_eV": -5.37, "lower_mark_eV": -9.3, "upper_mark_eV": -1.2}}, "states_at_the_fermi_level_per_eV_per_atom": 0.3, "mean_states_per_eV_per_atom_in_ranges_from_the_fermi_level": {"−1.5 to 0 eV": 0.21, "−0.3 to 0 eV": 0.27, "0 to 0.3 eV": 0.47, "0 to 1.5 eV": 0.32}, "shares_at_the_fermi_level_percent": {"Pt 5d": 46, "Al 3p": 35, "the rest": 18}, "states_at_the_fermi_level_per_eV_per_atom_of_its_element": {"Pt 5d": 0.28, "Zn 3d": 0.008, "Al 3p": 0.28}}, "ground_state": {"method": "r²SCAN", "program": "our DFT code", "energy_above_hull_meV_per_atom": 80, "magnetic_order": "none"}, "notes_on_the_results": {"notes": ["Within 1.5 eV of the Fermi level the density of states, per eV and atom and averaged over about 0.1 eV, is highest (0.57) at +0.25 eV. It stays above half of that from −0.03 to +0.78 eV. Within 1.5 eV of the Fermi level it is lowest (0.16) at −0.60 eV."]}, "run_times": {"this_property": ["Our DFT code, r²SCAN single point with density of states (8 atoms, 9×9×9 k-mesh, 17×17×17 k-mesh for the density of states): 14 s on 16 vCPUs (AMD EPYC)."]}}